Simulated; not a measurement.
{"formula": "MnSe2", "space_group": "R-3m", "property": "electric field gradients and quadrupole couplings", "method": {"name": "r²SCAN+rVV10", "program": "dft", "known_error": "In our tests on 74 crystals, none a known magnet or with a U, 83 quadrupole couplings lay typically 10% from the measured ones, but small ones can be far off, and in four salts with nearly degenerate d orbitals Fe's Mössbauer splittings were mostly 1.6 to 3 times too large."}, "notes": ["The gradients are for atoms at rest. Vzz is the tensor's principal value of largest size. A coupling is the size of eQVzz/h, for the isotope's tabulated quadrupole moment Q (Stone, IAEA, INDC(NDS)-0833, 2021).", "The gradients are those of the magnetic state, whose order, uneven filling of the orbitals or slight distortion can give a site a gradient or an asymmetry that the structure's symmetry forbids. Where it makes a site's atoms differ, the largest is given. An NQR line leaves out the hyperfine field of that order, which would split it.", "The remaining notes are on the crystal's structure and ground state.", "Without a U, r²SCAN+rVV10 can turn an insulating sulfide or selenide with moments into a metal, as r²SCAN did GaV₄S₈ in our tests, though most such metals had no gap in HSE06 either.", "r²SCAN+rVV10 can give a metal moments that are too large, or that the real one lacks, and can choose the wrong order.", "r²SCAN's large moments on Mn made several metals' volumes over 5% too large in our tests."], "caution": "Some of these results are doubtful; see the notes after them.", "structure": {"cell": {"a": 3.541, "c": 17.803}, "sites": [["Mn", "3a", 0, 0, 0], ["Se", "6c", "1/3", "-1/3", 0.4121]], "relaxed_in": "r²SCAN+rVV10", "starting_structure": "a guess, made by putting other elements into another crystal's structure, and relaxing or resizing it with learned potentials"}, "values": {"sites": {"Mn": {"Vzz_1e21_V_per_m2": 0.11, "asymmetry": 0.1, "Vzz_axis": "along c", "isotope": "55Mn", "quadrupole_coupling_size_MHz": 0.843, "highest_NQR_line_MHz": 0.252}, "Se": {"Vzz_1e21_V_per_m2": -2.09, "asymmetry": 0.0}}}, "ground_state": {"method": "r²SCAN+rVV10", "program": "dft", "energy_above_hull_meV_per_atom": 6, "magnetic_order": "ferromagnetic"}, "notes_on_the_results": {"notes": ["At Mn, a coarser mesh of k-points changes the gradient by 6%.", "By Löwdin's projections, Mn's d orbitals hold 5.43 electrons, and dxy + dx²−y² − (dxz + dyz)/2 − dz² is +0.02, with z along the axis of Vzz. These counts move charge from anions to cations, so they compare only between sites with like neighbours, and to about 0.03 electron. A positive imbalance makes Vzz more positive, but uneven p orbitals, which aren't counted, often outweigh it.", "At Se, a coarser mesh of k-points may change the gradient by up to a quarter, or by 0.04 × 10²¹ V/m² where it is small.", "The remaining notes are on the crystal's structure and ground state.", "The crystal's relaxation moved far from the starting structure.", "The crystal lies 6 meV per atom above another structure of this formula, one built by analogy with a form of VSe₂, in space group P-3m1."]}, "run_times": {"this_property": ["r²SCAN+rVV10 single point with electric field gradients, 2 runs (12 atoms, spin-polarised): 52 s (384 k-points) and 1.8 min (768 k-points) on 16 vCPUs (AMD EPYC).", "r²SCAN+rVV10 single point (12 atoms, 800 k-points, spin-polarised): 3.6 min on 16 vCPUs (Intel Xeon).", "Together these used 1.7 vCPU-hours."]}}